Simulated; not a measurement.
{"formula": "Ca2MgN2", "space_group": "P2_1/c", "property": "band gap", "method": {"name": "HSE06, without phonons or spin–orbit coupling, but for the values that name the coupling", "program": "dft", "known_error": "In our tests on 150 semiconductors to which it gave 1 to 4 eV, HSE06 missed the measured gap by 0.3 eV on average, and was up to about 1 eV too narrow in ionic ones."}, "structure": {"cell": {"a": 6.273, "b": 8.143, "c": 6.187, "beta": 97.3}, "sites": [["Ca", "4e", 0.0682, 0.1326, 0.1973], ["Ca", "4e", 0.3343, 0.6326, 0.9464], ["Mg", "4e", 0.3732, 0.1132, 0.8865], ["N", "4e", 0.2715, 0.5938, 0.558], ["N", "4e", 0.2793, 0.1577, 0.5504]], "relaxed_in": "r²SCAN", "starting_structure": "a calculated one from the Materials Project"}, "values": {"band_gap_eV": 2.42, "gap_type": "direct", "valence_top_at": "Γ", "conduction_bottom_at": "Γ", "least_direct_gap_eV": 2.42, "band_gap_with_spin_orbit_eV": 2.42}, "ground_state": {"method": "r²SCAN", "program": "dft", "energy_above_hull_meV_per_atom": 61, "band_gap_eV": 1.93, "magnetic_order": "none"}, "notes_on_the_results": {"notes": ["Spin–orbit coupling doesn't change the gap in r²SCAN on this structure, and so is taken not to change HSE06's."]}, "run_times": {"this_property": ["HSE06 single point with band energies (20 atoms, 45 k-points, bands at 8 k-points): 56 s on 16 vCPUs (AMD EPYC).", "r²SCAN+SOC single point with band energies (20 atoms, 36 k-points, with a search for the band edges over many further k-points): 19 s on 16 vCPUs (AMD EPYC).", "Together these used 20 vCPU-minutes.", "Of these, the runs added for a study of the band edges with spin–orbit coupling (methods run: r²SCAN+SOC) used 5.1 vCPU-minutes.", "A calculation may also rest on runs that weren't added for it."]}}